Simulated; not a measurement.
{"formula": "ScNiAs", "space_group": "P6_3mc", "property": "plasma frequency and Fermi velocity", "method": {"name": "r²SCAN", "program": "The DFT code and BoltzTraP2 26.3.1", "known_error": "In our tests on 28 metals, its plasma frequencies missed the measured ones by 13% in the median and were mostly too high, most of all in the magnets Fe and FeSn, at 1.7 and 2.6 times the measured."}, "notes": ["BoltzTraP2 interpolated the bands from 1122 irreducible k-points. The sums over the Fermi surface are at 300 K, without spin–orbit coupling. The plasma frequency is Drude's, unscreened. All electrons are taken to have one mean free path λ, which isn't calculated. Correlations that make electrons heavier are left out."], "caution": "Some of these results are doubtful; see the notes after them.", "structure": {"cell": {"a": 4.028, "c": 6.587}, "sites": [["Sc", "2a", 0, 0, 0], ["Ni", "2b", "1/3", "2/3", 0.1722], ["As", "2b", "1/3", "2/3", 0.7746]], "relaxed_in": "r²SCAN", "starting_structure": "a calculated one from the Open Quantum Materials Database"}, "values": {"plasma_frequency_eV": 1.2, "rms_fermi_velocity_1e5_m_per_s": 2.95, "resistivity_times_mean_free_path_1e-16_ohm_m2": 137, "lowest_plasma_frequency_eV": 0.89, "highest_plasma_frequency_eV": 1.32, "resistivity_times_mean_free_path_along_best_axis_1e-16_ohm_m2": 127, "resistivity_times_mean_free_path_along_worst_axis_1e-16_ohm_m2": 160}, "ground_state": {"method": "r²SCAN", "program": "dft", "energy_above_hull_meV_per_atom": 30, "magnetic_order": "none"}, "notes_on_the_results": {"notes": ["The plasma frequency is 1.32 eV in the ab plane and 0.89 along c, with a root mean square of 1.20. On their own k-mesh, these sums have 0.097 states per eV and atom at the Fermi level.", "The resistivity times λ is 127 × 10⁻¹⁶ Ω m² in the ab plane and 160 along c, with a harmonic mean of 137.", "In this method it has few carriers, whose number rests on a slight overlap of the bands, so these figures are only rough.", "The remaining notes are on the crystal's structure and ground state.", "The crystal lies 30 meV per atom above another structure of this formula, one built by analogy with a form of ScNiP, in space group Pnma."]}, "run_times": {"this_property": ["r²SCAN single point with band energies, 5 runs (6 atoms, 600 k-points): from 16 s (bands at 76 k-points) to 46 s (bands at 320 k-points) on 4 vCPUs (Intel Xeon), summing to 2.3 min.", "r²SCAN single point with band energies, 2 runs (6 atoms, 600 k-points): 11 s (bands at 448 k-points) and 22 s (bands at 1,122 k-points) on 16 vCPUs (Intel Xeon).", "BoltzTraP2, band interpolation and Boltzmann transport, 4 runs (6 atoms, 4 bands): from 3 s (180 irreducible k-points) to 16 s (1,122 irreducible k-points) on 4 vCPUs (AMD EPYC), summing to 29 s.", "Together these used 20 vCPU-minutes."]}}